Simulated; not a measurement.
{"formula": "YbMgGa4", "space_group": "P-6m2", "property": "electron–phonon coupling and superconductivity", "method": {"name": "Harmonic phonons and their coupling to the electrons by linear response in PBEsol, with spin–orbit coupling, and then the isotropic Eliashberg equations, with an assumed μ* of 0.13, the conventional value (arXiv:cond-mat/9604124), which we take at the phonons' root mean square energy", "program": "dft", "known_error": "In our tests on 11 heavy superconductors it gave 0.4 to 3.4 times the measured transition temperatures, and typically 0.8 times, but no crystal in those tests has f electrons among its bands."}, "notes": ["The mesh of phonons stands for a supercell 13 Å wide. The electrons' smearing of 0.4 eV, with which the phonons were calculated, can hide a weak charge-density wave. For the sums over the Fermi surface, the phonons and their coupling were interpolated onto a much denser mesh.", "PBEsol treats the f electrons of Yb as ordinary band electrons, which is wrong where they are nearly localised. Their repulsion, which is left out, makes them heavier, and can break pairs or bind them without phonons, so the real heat capacity and transition may be quite different.", "A transition temperature of zero means that none was found down to 0.1 K.", "It's in PBEsol since we don't run r²SCAN's linear response with spin–orbit coupling.", "The remaining notes are on the crystal's structure and ground state.", "r²SCAN binds trivalent Yb too weakly, by about 0.6 eV for each Yb atom beyond its usual error, and divalent YbCl₂ by 0.4, in our tests against measurement. It also puts Yb's filled 4f levels too high, which narrows the gap of a compound of divalent Yb or closes it."], "caution": "Some of these results are doubtful; see the notes after them.", "structure": {"cell": {"a": 4.352, "c": 6.931}, "sites": [["Yb", "1a", 0, 0, 0], ["Mg", "1b", 0, 0, 0.5], ["Ga", "2h", "1/3", "2/3", 0.2118], ["Ga", "2i", "2/3", "1/3", 0.3027]], "relaxed_in": "r²SCAN", "starting_structure": "a calculated one from the Open Quantum Materials Database"}, "values": {"electron_phonon_coupling_lambda": 0.17, "lambda_by_the_element_that_moves": {"Yb": 0.04, "Mg": 0.02, "Ga": 0.11}, "three_lowest_branches_share_of_lambda_percent": 31, "most_strongly_coupled_share_of_the_zone_that_gives_half_of_lambda_percent": 33, "superconducting_temperature_K": 0.0, "superconducting_temperature_at_other_mu_star_K": {"0.10": 0, "0.16": 0}, "superconducting_temperature_anisotropic_K": 0.0, "sommerfeld_coefficient_with_phonon_enhancement_mJ_per_K2_per_mol_of_formula_units": 5.6, "states_of_both_spins_at_fermi_level_per_eV_per_atom": 0.34, "plasma_energy_eV": 3.1, "root_mean_square_fermi_speed_1e6_m_per_s": 0.44, "coupling_weighted_logarithmic_mean_phonon_energy_meV": 13, "coupling_weighted_root_mean_square_phonon_energy_meV": 16, "lambda_times_mean_square_phonon_energy_meV2": 45, "phonon_energy_below_which_half_of_lambda_lies_meV": 13, "highest_phonon_energy_meV": 30}, "ground_state": {"method": "r²SCAN", "program": "dft", "energy_above_hull_meV_per_atom": 0, "magnetic_order": "none"}, "notes_on_the_results": {"notes": ["The values aren't for the structure given, but for the one to which it relaxes again in PBEsol without spin–orbit coupling, where its volume is 2.0% smaller.", "With an eighth of the points on the mesh for the Fermi surface, λ comes out 11% higher. That is usually mostly the coarser mesh's own error, and no error bar. The full mesh's density of states is within 3% of the converged one. The phonons' own mesh wasn't refined. At q = (0.5, 0, 0) and q = (0.5, 0, 0.5) in the reciprocal axes of the cell that is given, where a distortion would double the primitive cell, the phonons are merely interpolated, so an instability there could be missed."]}, "run_times": {"this_property": ["PBEsol single point, 2 runs (6 atoms): 6 s (108 k-points) and 18 s (1,152 k-points) on 4 vCPUs (Intel Xeon).", "PBEsol relaxation (6 atoms, 486 k-points, 6 steps): 15 s on 4 vCPUs (Intel Xeon).", "PBEsol+SOC DFPT electron–phonon coupling with its ground state, Boltzmann resistivity and Eliashberg equations (6 atoms, 486 k-points, 18-point q-mesh, 9,216-point fine k- and q-mesh): 56 min on 60 vCPUs (Intel Xeon).", "Together these used 56 vCPU-hours."]}}